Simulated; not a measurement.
{"step": "HCHO* → HCO* + H*", "face": "Mo₅Si₃(110)", "about": "Part of a network of reactions for the thermal atomic layer deposition of Mo5Si3 on itself. The slab was cut from the crystal at rev-vdW-DF2's lattice (a = 9.661, c = 4.905 Å), and is 6.8 Å thick, with its lowest 39% of atoms held and Si outermost. In rev-vdW-DF2 it had the lowest surface energy of 18 endings of 3 low-index faces that aren't polar, each in its smallest cell, at chemical potentials midway between those of the film's equilibria with its two neighbouring solids. In rev-vdW-DF2's tests of this slab with Cl, CO and an adatom, a finer k-mesh than the energies' moved an energy of adsorption by up to 0.01 eV (0.7%), a wider cell (where the site was the same) by 0.010 eV (0.5%), and more held layers by 0.11 eV (5.8%), where the percentages are of those energies' mean size.", "method": "Plane-wave PAW DFT in our DFT code. rev-vdW-DF2 made the structures and vibrations, from starts that learned potentials proposed, and r²SCAN+rVV10, optB88-vdW and RPBE are single points on those structures. optB88-vdW is close kin to rev-vdW-DF2, so their agreement shows little, and RPBE has no dispersion, so it binds large fragments too weakly. A star marks what is adsorbed. Each fragment is alone in its cell on a clean face, where a film that grows is crowded and rough. Energies are electronic, with no zero-point energy unless they say so. The slab is Mo30Si24, with its lowest 21 atoms held, in a cell of 1.01 nm² by 22.5 Å, with a dipole correction. Its k-mesh is 2×2 shifted for structures and 3×3 for energies, which are extrapolated from a Gaussian smearing of 0.2 eV. Each energy had a search for lower electronic states. rev-vdW-DF2's also tested for a magnet, and the other methods have spin only where it found one. Wavenumbers are with the slab held still, so by the reduced mass the stretch of a bond to one of its atoms is too low, by up to about half where that atom is much the lighter. Reactants and products are each at their lowest found, and apart, from runs that aren't among those timed here. Free molecules and solids were relaxed in rev-vdW-DF2 too, in cells and meshes of their own, and each method has one cutoff for them and the slab. Atoms count as bonded within 1.22 times the sum of their covalent radii plus 0.1 Å, and hollows of different stacking aren't told apart.", "search": "The learned potential PET-MAD began 18 scans and 40 guesses with the bonds half made, and refined the lowest, which it also tried at 24 other places. Another learned potential climbed from 32 copies of the lowest tops. DFT tried 2 of the lowest paths, and a lower one may exist. Moves between sites and conformers are taken to be faster than the step. One calculator jumped between all these structures, which is the likely cause of any warning on its trajectory's energy.", "known_errors": ["Against 15 barriers of small molecules on Ru, Rh, Ir and NiAl, derived from measurements (three are those of functionals that match molecular beams, one of them RPBE), the mean absolute error was 0.41 eV (46% of the mean size) in rev-vdW-DF2, 0.50 (55%) in r²SCAN+rVV10, 0.35 (39%) in optB88-vdW and 0.16 (18%) in RPBE. On average rev-vdW-DF2 put the 7 from the gas 0.56 eV (77%) too low, the 5 splittings on the surface 0.29 eV (31%) too low and the 3 recombinations 0.28 eV (22%) too high. In rev-vdW-DF2, 29 differences between them of over 0.2 eV (0.87 on average) were 58% off, and 86% had the right sign. So rev-vdW-DF2 missed our pass mark (0.2 eV and 25%, with differences under 50% off and 85% right in sign). RPBE met it. Trends between faces are barely tested. No measured case had a halogen, a precursor or a large ligand, or was on Mo or a silicide.", "A random 162 steps were searched again on PET-MAD alone, about three times as hard and from another seed. In rev-vdW-DF2 its top was over 0.1 eV lower (about 14% of a typical barrier) in 24, and that much higher in 11. Only 10 of the lower ones were converged saddles that lead to the products, and those were at most 0.5 eV lower.", "As a test of the program alone, VASP made r²SCAN+rVV10 single points on the same structures for 1099 steps of smaller fragments without spin. Its barriers differed from our DFT code's by a mean 0.004 eV (0.6% of their mean size), and by at most 0.03."], "outcome": "The top is a saddle that was converged on DFT's forces, with a negative curvature along its mode. DFT relaxations from its two sides gave the structures before and after it. Those could stop at 0.05 eV/Å, so either may be a shelf and no true minimum.", "top_above_the_reactants_eV": {"rev-vdW-DF2": 0.92, "r²SCAN+rVV10": 0.93, "optB88-vdW": 0.99, "RPBE": 0.76, "range": "0.23 eV, 26% of their mean size (0.07 eV without RPBE)"}, "top_above_the_free_molecule_eV": {"rev-vdW-DF2": -1.0, "r²SCAN+rVV10": -1.19, "optB88-vdW": -0.94, "RPBE": -0.31, "range": "0.88 eV, 102% of their mean size (0.25 eV without RPBE)", "signs": "agree"}, "reaction_energy_eV": {"rev-vdW-DF2": 0.27, "r²SCAN+rVV10": 0.31, "optB88-vdW": 0.3, "RPBE": 0.25, "range": "0.06 eV, 21% of their mean size (0.04 eV without RPBE)", "signs": "agree"}, "rates": {"about": "By transition-state theory, at kT/h over the highest in free energy of the top and the two sides, with no tunnelling, diffusion or count of equivalent paths. Where two fragments meet, a constant is per site, and is to be multiplied by both coverages. The adsorbate's atoms vibrate harmonically on a rigid slab, with imaginary modes and those under 50 cm⁻¹ raised to that, which understates the entropy of what is loosely bound.", "°C": [200, 300, 400], "forward": {"rev-vdW-DF2_zero_point_change_to_the_top_eV": -0.17, "rev-vdW-DF2_prefactor_over_the_top_at_300_°C_per_s": "1.4e+13", "log10_rate_constant_per_s": {"rev-vdW-DF2": [5.1, 6.6, 7.6], "r²SCAN+rVV10": [4.9, 6.4, 7.5], "optB88-vdW": [4.3, 6.0, 7.1], "RPBE": [6.8, 8.0, 8.8], "range": [2.5, 2.0, 1.7], "range_without_RPBE": [0.8, 0.6, 0.5]}}, "backward": {"rev-vdW-DF2_zero_point_change_to_the_top_eV": -0.01, "rev-vdW-DF2_prefactor_over_the_top_at_300_°C_per_s": "7.3e+12", "log10_rate_constant_per_s": {"rev-vdW-DF2": [6.0, 7.2, 8.1], "r²SCAN+rVV10": [6.2, 7.4, 8.2], "optB88-vdW": [5.5, 6.8, 7.7], "RPBE": [7.5, 8.5, 9.2], "range": [2.0, 1.7, 1.5], "range_without_RPBE": [0.7, 0.6, 0.5]}}, "from_the_gas": {"about": "Of an ideal gas that is trapped at every collision, and then either leaves or takes this step, on 15 sites a nm².", "collisions_per_site_and_s_at_10_Pa": [15000.0, 13000.0, 12000.0], "log10_chance_per_collision": {"rev-vdW-DF2": [0.0, 0.0, 0.0], "r²SCAN+rVV10": [0.0, 0.0, 0.0], "optB88-vdW": [0.0, 0.0, 0.0], "RPBE": [-0.8, -1.3, -1.7], "range": [0.8, 1.3, 1.7], "range_without_RPBE": [0.0, 0.0, 0.0]}}}, "in_rev-vdW-DF2": {"apart": {"HCHO*": "C to 1 Si; O to 2 Mo", "HCO*": "C to 2 Mo; O to 1 Si", "H*": "H to 2 Mo"}, "along_the_path": {"before": {"eV_against_the_top_on_the_structures_mesh": -0.81, "parting_C1–H2_Å": 1.1, "bonded": "C to 1 Si; O to 1 Si"}, "top": {"eV_against_the_top_on_the_structures_mesh": 0.0, "parting_C1–H2_Å": 1.68, "bonded": "C to 1 Mo and 1 Si; H to 1 Mo; O to 1 Si"}, "after": {"eV_against_the_top_on_the_structures_mesh": -0.53, "parting_C1–H2_Å": 2.54, "bonded": "C to 1 Mo and 2 Si; H to 2 Mo; O to 1 Si"}}, "at_the_top": {"bonds_to_the_slab_Å": {"C1–Si(s)": [1.9], "C1–Mo(s)": [2.39], "H2–Mo(s)": [1.79], "O4–Si(s)": [1.7]}, "own_bonds_Å": {"C1–H3": 1.1, "C1–O4": 1.42}, "bader_charge_e": -1.68, "bader_charges_e": {"C1": -0.32, "H2": -0.16, "H3": 0.07, "O4": -1.27}, "work_function_eV": {"clean": 4.92, "with_it": 4.84}, "d_band_centre_of_the_bonded_atoms_when_clean_eV": -0.32, "largest_move_of_a_slab_atom_Å": 0.18, "wavenumbers_cm-1": "939i 184 293 344 540 594 634 923 932 1206 1689 3019", "structure_Å": "C1 0.00 0.00 1.17; H2 -1.31 -0.95 0.70; H3 0.06 -0.65 2.05; O4 -0.46 1.30 1.51; Mo(s) -0.92 -0.51 -0.98; Si(s) 1.48 0.18 -0.01; Si(s) -0.43 2.10 0.01"}}, "notes": ["No barrier was sought between the gas and its adsorbed state."], "run_times": ["a search for a fragment's poses with the learned potential PET-MAD (58 atoms): 130 s on 16 vCPUs (Intel Xeon).", "a search for a step's saddles with the learned potential PET-MAD (58 atoms): 467 s on 16 vCPUs (Intel Xeon).", "rev-vdW-DF2 search for a saddle and its ends in our DFT code, with the learned potential PET-MAD choosing the steps (58 atoms): 735 s on 16 vCPUs (Intel Xeon).", "rev-vdW-DF2 relaxation of a slab in our DFT code (54 atoms): 20 s on 16 vCPUs (AMD EPYC).", "rev-vdW-DF2 single point on a slab in our DFT code, with a search for lower electronic states, 3 runs (54 to 58 atoms): 14 to 243 s each on 16 vCPUs (AMD EPYC, Intel Xeon).", "r²SCAN+rVV10 single point on a slab in our DFT code, with a search for lower electronic states, 2 runs (54 to 58 atoms): 80 to 105 s each on 16 vCPUs (AMD EPYC, Intel Xeon).", "optB88-vdW single point on a slab in our DFT code, with a search for lower electronic states, 2 runs (54 to 58 atoms): 19 to 52 s each on 16 vCPUs (AMD EPYC, Intel Xeon).", "RPBE single point on a slab in our DFT code, with a search for lower electronic states, 2 runs (54 to 58 atoms): 16 to 55 s each on 16 vCPUs (AMD EPYC, Intel Xeon).", "searches for saddles and their ends with a learned potential, and not DFT (58 atoms): 26 s on one shared H100.", "rev-vdW-DF2 force constants of an adsorbate by finite differences in our DFT code (58 atoms): 452 s on 16 vCPUs (AMD EPYC)."]}